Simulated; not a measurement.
{"formula": "C19H15N3O3", "space_group": "P-1", "property": "spin–orbit splittings at the band edges", "method": {"name": "r²SCAN with spin–orbit coupling", "program": "dft", "known_error": "In our tests on 11 semiconductors with no atom heavier than tellurium, r²SCAN's split-off energies were typically 5% under the measured ones (in Carrier and Wei, arXiv:cond-mat/0403409), while its gaps are usually too narrow, and its spin splittings have had only one test against measurement (Sakano et al., arXiv:1205.3005)."}, "notes": ["The bands, and so the gap, were made self-consistent with spin–orbit coupling, with no atom moved.", "The crystal has an inversion, which with time reversal keeps every level twofold, so no band's spins are split.", "Coordinates of k are in the reciprocal axes of the conventional cell.", "The remaining notes are on the crystal's structure and ground state.", "In a crystal of molecules, the gap in r²SCAN+rVV10 was typically 35 to 45% narrower than by G₀W₀ in our tests."], "structure": {"cell": {"a": 7.016, "b": 7.405, "c": 15.069, "alpha": 102.03, "beta": 95.19, "gamma": 100.51}, "sites": [["C", "2i", -0.013, 0.111, 0.2202], ["C", "2i", 0.0198, 0.1139, 0.1308], ["C", "2i", 0.0888, 0.6623, 0.1154], ["C", "2i", 0.0977, 0.2495, 0.2924], ["C", "2i", 0.1604, 0.2561, 0.1137], ["C", "2i", 0.1872, 0.7377, 0.4811], ["C", "2i", 0.2016, 0.9269, 0.4791], ["C", "2i", 0.2375, 0.3927, 0.2752], ["C", "2i", 0.2707, 0.6906, 0.5582], ["C", "2i", 0.2681, 0.3986, 0.1857], ["C", "2i", 0.2942, 0.068, 0.554], ["C", "2i", 0.2953, 0.7262, 0.1489], ["C", "2i", 0.3281, 0.8583, 0.2447], ["C", "2i", 0.3668, 0.8313, 0.633], ["C", "2i", 0.3763, 0.0218, 0.6323], ["C", "2i", 0.3993, 0.8346, 0.0823], ["C", "2i", 0.4037, 0.5622, 0.1635], ["C", "2i", 0.4401, 0.3277, 0.7592], ["C", "2i", 0.479, 0.1644, 0.7125], ["H", "2i", 0.0667, 0.9941, 0.9255], ["H", "2i", 0.0732, 0.2475, 0.3623], ["H", "2i", 0.1238, 0.9994, 0.767], ["H", "2i", 0.1091, 0.6291, 0.4229], ["H", "2i", 0.1363, 0.964, 0.4192], ["H", "2i", 0.1849, 0.2598, 0.044], ["H", "2i", 0.2579, 0.5436, 0.561], ["H", "2i", 0.2134, 0.8132, 0.2848], ["H", "2i", 0.2507, 0.6352, 0.9688], ["H", "2i", 0.3224, 0.5011, 0.332], ["H", "2i", 0.3041, 0.2147, 0.552], ["H", "2i", 0.3261, 1.003, 0.2412], ["H", "2i", 0.4257, 0.7938, 0.6941], ["H", "2i", 0.4054, 0.8316, 0.948], ["H", "2i", 0.4669, 0.5103, 0.1019], ["O", "2i", 0.1253, 0.3042, 0.6924], ["O", "2i", 0.2806, 0.5696, 0.7822], ["O", "2i", 0.4811, 0.0176, 0.8852], ["N", "2i", 0.0761, 0.3807, 0.9117], ["N", "2i", 0.2714, 0.4045, 0.7428], ["N", "2i", 0.3538, 0.7553, 0.9933]], "relaxed_in": "r²SCAN+rVV10", "starting_structure": "a measured one from the Crystallography Open Database"}, "values": {"r²SCAN_gap_without_the_coupling_eV": 2.45, "r²SCAN_gap_with_the_coupling_eV": 2.45, "valence_top_at": "zone-boundary point k = (0.5, −0.5, 0.5)", "conduction_bottom_at": "zone-boundary point k = (0, 0, 0.5)", "valence_spin_splitting_meV": 0, "valence_spin_splitting_coefficient_α_eV_Å": 0, "conduction_spin_splitting_meV": 0, "conduction_spin_splitting_coefficient_α_eV_Å": 0}, "ground_state": {"method": "r²SCAN+rVV10", "program": "dft", "energy_above_hull_meV_per_atom": 302, "magnetic_order": "none"}, "notes_on_the_results": {"notes": ["Without the coupling, neither edge is a threefold level that lies clear of the other bands, so no split-off energy is given.", "The remaining notes are on the crystal's structure and ground state.", "Its volume ends 8% smaller than in the measured structure from which it began. The calculation leaves out thermal and zero-point expansion."]}, "run_times": {"this_property": ["r²SCAN single point, 2 runs (80 atoms): 13 s (18 k-points) and 41 s (60 k-points) on 16 vCPUs (Intel Xeon).", "r²SCAN single point with band energies, 2 runs (80 atoms, 18 k-points): 52 s (bands at 74 k-points) and 92 s (bands at 29 k-points) on 16 vCPUs (Intel Xeon).", "r²SCAN+SOC single point with band energies (80 atoms, 18 k-points, with a search for the band edges over many further k-points): 98 s on 16 vCPUs (Intel Xeon).", "Together these used 79 vCPU-minutes."]}}